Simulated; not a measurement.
{"material": "Zn₀.₈₇₅Cd₀.₀₆₂₅Mg₀.₀₆₂₅S/Al₀.₀₆₂₅Ga₀.₉₃₇₅P on Al₀.₀₆₂₅Ga₀.₉₃₇₅P(110)", "family": "junctions between semiconductors of different families", "design": {"substrate": "Al0.0625Ga0.9375P", "face": "110", "first": "Zn0.875Cd0.0625Mg0.0625S", "second": "Al0.0625Ga0.9375P"}, "junction": "Zn₀.₈₇₅Cd₀.₀₆₂₅Mg₀.₀₆₂₅S/Al₀.₀₆₂₅Ga₀.₉₃₇₅P on Al₀.₀₆₂₅Ga₀.₉₃₇₅P(110)", "substrate": "Al0.0625Ga0.9375P", "face": "110", "method": "VASP. Each layer is strained to the substrate's lattice and relaxed in r²SCAN+rVV10. Its band edges are HSE06's, plus the shift that spin–orbit coupling gives the valence edge in r²SCAN. A superlattice of the two, relaxed in r²SCAN, lines them up. An alloy's conduction edge is the centre of its lowest unfolded valley. Its valence edge comes from the centre of its cell's three top levels, split again by the standard three-band formula, with its parents' calculated splitting under this strain and the cell's own strength of spin–orbit coupling.", "check_against_measurements": {"summary": "Against 14 measured junctions between families, the barrier for holes missed by 0.38 eV on average and by up to 0.75. Ten have germanium or its tin alloy as one side, six of them from one laboratory, and all ten steps came out too large in size. Only two join a III–V to a II–VI, and both came out about 0.2 eV too small. The other two, with silicon and copper chloride, came out 0.6 eV too small, and silicon-rich layers were left out of these rules after that was seen. Ten were measured on (001), where the offset depends on the interface's make-up, and all were calculated on (110). Barriers for electrons missed by 0.34 on average, their changes were no better than predicting none, and the gaps weren't scored.", "properties": {"barrier for holes": {"bar": "missed, with values 0.38 eV off on average against a bar of 0.34, though its error in a change is 0.17 where predicting no change has 0.49", "least_change_taken_as_resolved": "0.65 eV"}}, "failed": {"barrier for electrons": "an error in a change of 0.34 eV, against a bar of 0.17 and 0.33 for predicting no change"}}, "limits": "The atoms are at rest and the interfaces abrupt. Each layer is taken as coherent and uniform, whether or not it could be grown so. This method's gaps are mostly too small, by up to about 0.3 eV in cubic III–V compounds, 0.5 in cubic II–VI ones and 0.9 in ZnO, so it can close a narrow gap that is really open. Real interfaces between families mix and dope each other, which is left out. Against the centre of the top levels in cells of 256 atoms, in r²SCAN without spin–orbit coupling, an alloy's valence edge was mostly within 0.04 eV, but up to 0.12 too low in alloys of very unlike anions, whose highest, partly localised level lay up to 0.18 above it. The small cell also mixes the valleys, so the conduction edge can lie 0.3 eV above the cell's lowest level, and is then uncertain by about 0.1.", "definition": "A barrier is the step in energy that a carrier meets in passing from the first layer into the second, as the mean of the superlattice's two interfaces. For electrons it is the second layer's conduction edge less the first's, and for holes the first layer's valence edge less the second's.", "barriers_eV": {"HSE06": {"electrons": 0.101, "holes": -1.125}, "HSE06 with spin–orbit coupling": {"electrons": 0.101, "holes": -1.139}}, "alignment_as_calculated": "of type II, with electrons in the first layer and holes in the second, whose edges lie 2.13 eV apart, though its smaller barrier is near enough to zero for the method's error to change the type", "first_layer": {"material": "Zn0.875Cd0.0625Mg0.0625S", "cell": "one special quasirandom structure of 32 atoms", "unstrained_a_by_Vegards_law_A": 5.419, "mean_strain_in_plane_percent": 0.33, "strain_along_growth_axis_percent": -0.27, "mean_tensile_stress_in_plane_GPa": 0.5, "mean_bond_lengths_A": {"Cd–S": 2.494, "Mg–S": 2.414, "Zn–S": 2.336}, "band_gap_eV": {"HSE06": 3.278, "HSE06 with spin–orbit coupling": 3.266}, "HSE06_valleys_above_conduction_edge_eV": {"Γ": [0.0], "X": [1.05, 1.05, 1.05], "Δ": [1.2, 1.2, 1.2], "L": [1.23, 1.24, 1.29, 1.28]}, "splitting_of_top_two_valence_bands_from_its_parents_under_this_strain_eV": 0.024, "small_cells_own_highest_level_above_the_valence_edge_eV": 0.006, "structure_before_relaxing": {"cell_A": [[7.689, 0.0, 0.0], [0.0, 10.874, 0.0], [0.0, 0.0, 7.648]], "symbols": ["Zn", "S", "Zn", "S", "Zn", "S", "Zn", "S", "Zn", "S", "Zn", "S", "Zn", "S", "Zn", "S", "Zn", "S", "Zn", "S", "Cd", "S", "Zn", "S", "Zn", "S", "Zn", "S", "Zn", "S", "Mg", "S"], "positions_A": [[0.0, 0.0, 0.956], [0.0, 1.359, 2.868], [1.922, 2.718, 2.868], [1.922, 4.078, 0.956], [0.0, 0.0, 4.78], [0.0, 1.359, 6.692], [1.922, 2.718, 6.692], [1.922, 4.078, 4.78], [0.0, 5.437, 0.956], [0.0, 6.796, 2.868], [1.922, 8.156, 2.868], [1.922, 9.515, 0.956], [0.0, 5.437, 4.78], [0.0, 6.796, 6.692], [1.922, 8.156, 6.692], [1.922, 9.515, 4.78], [3.845, 0.0, 0.956], [3.845, 1.359, 2.868], [5.767, 2.718, 2.868], [5.767, 4.078, 0.956], [3.845, 0.0, 4.78], [3.845, 1.359, 6.692], [5.767, 2.718, 6.692], [5.767, 4.078, 4.78], [3.845, 5.437, 0.956], [3.845, 6.796, 2.868], [5.767, 8.156, 2.868], [5.767, 9.515, 0.956], [3.845, 5.437, 4.78], [3.845, 6.796, 6.692], [5.767, 8.156, 6.692], [5.767, 9.515, 4.78]]}, "structure_after_relaxing": {"cell_A": [[7.689, 0.0, 0.0], [0.0, 10.874, 0.0], [0.0, 0.0, 7.643]], "symbols": ["Zn", "S", "Zn", "S", "Zn", "S", "Zn", "S", "Zn", "S", "Zn", "S", "Zn", "S", "Zn", "S", "Zn", "S", "Zn", "S", "Cd", "S", "Zn", "S", "Zn", "S", "Zn", "S", "Zn", "S", "Mg", "S"], "positions_A": [[0.009, 0.018, 0.967], [0.009, 1.383, 2.868], [1.903, 2.748, 2.854], [1.91, 4.092, 0.963], [0.014, 0.018, 4.766], [0.001, 1.367, 6.685], [1.899, 2.748, 6.701], [1.92, 4.069, 4.77], [0.008, 5.414, 0.965], [-0.004, 6.769, 2.85], [1.906, 8.119, 2.843], [1.922, 9.518, 0.955], [0.009, 5.415, 4.761], [0.056, 6.714, 6.695], [1.909, 8.113, 6.712], [1.813, 9.411, 4.779], [3.83, 0.018, 0.968], [3.842, 1.481, 2.765], [5.791, 2.75, 2.853], [5.777, 4.106, 0.956], [3.832, 0.007, 4.771], [3.842, 1.469, 6.794], [5.788, 2.748, 6.701], [5.768, 4.083, 4.776], [3.833, 5.417, 0.965], [3.844, 6.793, 2.862], [5.778, 8.127, 2.839], [5.762, 9.575, 1.008], [3.833, 5.418, 4.765], [3.794, 6.744, 6.689], [5.789, 8.12, 6.714], [5.881, 9.463, 4.724]]}}, "second_layer": {"material": "Al0.0625Ga0.9375P", "cell": "one special quasirandom structure of 32 atoms", "unstrained_a_by_Vegards_law_A": 5.437, "mean_strain_in_plane_percent": 0.0, "strain_along_growth_axis_percent": 0.03, "mean_tensile_stress_in_plane_GPa": -0.0, "mean_bond_lengths_A": {"Al–P": 2.356, "Ga–P": 2.354}, "band_gap_eV": {"HSE06": 2.254, "HSE06 with spin–orbit coupling": 2.227}, "HSE06_valleys_above_conduction_edge_eV": {"Δ": [0.0, 0.0, 0.0], "X": [0.02, 0.02, 0.01], "L": [0.3, 0.3, 0.3, 0.3], "Γ": [0.64]}, "splitting_of_top_two_valence_bands_from_its_parents_under_this_strain_eV": 0.0, "small_cells_own_highest_level_above_the_valence_edge_eV": 0.001, "structure_before_relaxing": {"cell_A": [[7.689, 0.0, 0.0], [0.0, 10.874, 0.0], [0.0, 0.0, 7.689]], "symbols": ["Al", "P", "Ga", "P", "Ga", "P", "Ga", "P", "Ga", "P", "Ga", "P", "Ga", "P", "Ga", "P", "Ga", "P", "Ga", "P", "Ga", "P", "Ga", "P", "Ga", "P", "Ga", "P", "Ga", "P", "Ga", "P"], "positions_A": [[0.0, 0.0, 0.961], [0.0, 1.359, 2.883], [1.922, 2.718, 2.883], [1.922, 4.078, 0.961], [0.0, 0.0, 4.806], [0.0, 1.359, 6.728], [1.922, 2.718, 6.728], [1.922, 4.078, 4.806], [0.0, 5.437, 0.961], [0.0, 6.796, 2.883], [1.922, 8.156, 2.883], [1.922, 9.515, 0.961], [0.0, 5.437, 4.806], [0.0, 6.796, 6.728], [1.922, 8.156, 6.728], [1.922, 9.515, 4.806], [3.845, 0.0, 0.961], [3.845, 1.359, 2.883], [5.767, 2.718, 2.883], [5.767, 4.078, 0.961], [3.845, 0.0, 4.806], [3.845, 1.359, 6.728], [5.767, 2.718, 6.728], [5.767, 4.078, 4.806], [3.845, 5.437, 0.961], [3.845, 6.796, 2.883], [5.767, 8.156, 2.883], [5.767, 9.515, 0.961], [3.845, 5.437, 4.806], [3.845, 6.796, 6.728], [5.767, 8.156, 6.728], [5.767, 9.515, 4.806]]}, "structure_after_relaxing": {"cell_A": [[7.689, 0.0, 0.0], [0.0, 10.874, 0.0], [0.0, 0.0, 7.691]], "symbols": ["Al", "P", "Ga", "P", "Ga", "P", "Ga", "P", "Ga", "P", "Ga", "P", "Ga", "P", "Ga", "P", "Ga", "P", "Ga", "P", "Ga", "P", "Ga", "P", "Ga", "P", "Ga", "P", "Ga", "P", "Ga", "P"], "positions_A": [[0.0, -0.0, 0.961], [-0.0, 1.361, 2.885], [1.923, 2.721, 2.886], [1.923, 4.078, 0.961], [-0.0, 0.001, 4.807], [0.0, 1.361, 6.729], [1.923, 2.721, 6.728], [1.923, 4.08, 4.807], [-0.0, 5.437, 0.961], [-0.0, 6.796, 2.884], [1.924, 8.154, 2.885], [1.923, 9.513, 0.961], [-0.0, 5.437, 4.807], [0.0, 6.796, 6.73], [1.924, 8.154, 6.729], [1.922, 9.514, 4.807], [3.845, -0.001, 0.961], [3.845, 1.36, 2.884], [5.766, 2.721, 2.886], [5.767, 4.078, 0.961], [3.845, 0.0, 4.807], [3.845, 1.36, 6.73], [5.766, 2.721, 6.728], [5.766, 4.08, 4.807], [3.845, 5.438, 0.961], [3.845, 6.794, 2.885], [5.765, 8.154, 2.885], [5.766, 9.513, 0.961], [3.845, 5.437, 4.807], [3.845, 6.794, 6.729], [5.765, 8.154, 6.729], [5.767, 9.514, 4.807]]}}, "superlattice_before_relaxing": {"cell_A": [[7.689, 0.0, 0.0], [0.0, 10.874, 0.0], [0.0, 0.0, 30.668]], "symbols": ["Zn", "S", "Zn", "S", "Zn", "S", "Zn", "S", "Zn", "S", "Zn", "S", "Zn", "S", "Zn", "S", "Zn", "S", "Zn", "S", "Cd", "S", "Zn", "S", "Zn", "S", "Zn", "S", "Zn", "S", "Mg", "S", "Zn", "S", "Zn", "S", "Zn", "S", "Zn", "S", "Zn", "S", "Zn", "S", "Zn", "S", "Zn", "S", "Zn", "S", "Zn", "S", "Cd", "S", "Zn", "S", "Zn", "S", "Zn", "S", "Zn", "S", "Mg", "S", "Al", "P", "Ga", "P", "Ga", "P", "Ga", "P", "Ga", "P", "Ga", "P", "Ga", "P", "Ga", "P", "Ga", "P", "Ga", "P", "Ga", "P", "Ga", "P", "Ga", "P", "Ga", "P", "Ga", "P", "Ga", "P", "Al", "P", "Ga", "P", "Ga", "P", "Ga", "P", "Ga", "P", "Ga", "P", "Ga", "P", "Ga", "P", "Ga", "P", "Ga", "P", "Ga", "P", "Ga", "P", "Ga", "P", "Ga", "P", "Ga", "P", "Ga", "P"], "positions_A": [[0.009, 0.018, 0.967], [0.009, 1.383, 2.868], [1.903, 2.748, 2.854], [1.91, 4.092, 0.963], [0.014, 0.018, 4.766], [0.001, 1.367, 6.685], [1.899, 2.748, 6.701], [1.92, 4.069, 4.77], [0.008, 5.414, 0.965], [7.685, 6.769, 2.85], [1.906, 8.119, 2.843], [1.922, 9.518, 0.955], [0.009, 5.415, 4.761], [0.056, 6.714, 6.695], [1.909, 8.113, 6.712], [1.813, 9.411, 4.779], [3.83, 0.018, 0.968], [3.842, 1.481, 2.765], [5.791, 2.75, 2.853], [5.777, 4.106, 0.956], [3.832, 0.007, 4.771], [3.842, 1.469, 6.794], [5.788, 2.748, 6.701], [5.768, 4.083, 4.776], [3.833, 5.417, 0.965], [3.844, 6.793, 2.862], [5.778, 8.127, 2.839], [5.762, 9.575, 1.008], [3.833, 5.418, 4.765], [3.794, 6.744, 6.689], [5.789, 8.12, 6.714], [5.881, 9.463, 4.724], [0.009, 0.018, 8.61], [0.009, 1.383, 10.511], [1.903, 2.748, 10.497], [1.91, 4.092, 8.606], [0.014, 0.018, 12.408], [0.001, 1.367, 14.328], [1.899, 2.748, 14.343], [1.92, 4.069, 12.413], [0.008, 5.414, 8.608], [7.685, 6.769, 10.493], [1.906, 8.119, 10.485], [1.922, 9.518, 8.598], [0.009, 5.415, 12.403], [0.056, 6.714, 14.337], [1.909, 8.113, 14.354], [1.813, 9.411, 12.422], [3.83, 0.018, 8.61], [3.842, 1.481, 10.407], [5.791, 2.75, 10.496], [5.777, 4.106, 8.599], [3.832, 0.007, 12.414], [3.842, 1.469, 14.437], [5.788, 2.748, 14.343], [5.768, 4.083, 12.418], [3.833, 5.417, 8.607], [3.844, 6.793, 10.505], [5.778, 8.127, 10.481], [5.762, 9.575, 8.651], [3.833, 5.418, 12.408], [3.794, 6.744, 14.331], [5.789, 8.12, 14.356], [5.881, 9.463, 12.367], [0.0, 10.874, 16.247], [7.689, 1.361, 18.17], [1.923, 2.721, 18.171], [1.923, 4.078, 16.247], [0.0, 0.001, 20.092], [0.0, 1.361, 22.015], [1.923, 2.721, 22.014], [1.923, 4.08, 20.092], [0.0, 5.437, 16.247], [7.689, 6.796, 18.17], [1.924, 8.154, 18.17], [1.923, 9.513, 16.247], [7.689, 5.437, 20.092], [0.0, 6.796, 22.015], [1.924, 8.154, 22.014], [1.922, 9.514, 20.092], [3.845, 10.873, 16.247], [3.845, 1.36, 18.17], [5.766, 2.721, 18.171], [5.767, 4.078, 16.247], [3.845, 0.0, 20.092], [3.845, 1.36, 22.015], [5.766, 2.721, 22.014], [5.766, 4.08, 20.092], [3.845, 5.438, 16.247], [3.845, 6.794, 18.171], [5.765, 8.154, 18.17], [5.766, 9.513, 16.247], [3.845, 5.437, 20.092], [3.845, 6.794, 22.014], [5.765, 8.154, 22.014], [5.767, 9.514, 20.092], [0.0, 10.874, 23.938], [7.689, 1.361, 25.861], [1.923, 2.721, 25.862], [1.923, 4.078, 23.938], [0.0, 0.001, 27.784], [0.0, 1.361, 29.706], [1.923, 2.721, 29.705], [1.923, 4.08, 27.784], [0.0, 5.437, 23.938], [7.689, 6.796, 25.861], [1.924, 8.154, 25.861], [1.923, 9.513, 23.938], [7.689, 5.437, 27.784], [0.0, 6.796, 29.706], [1.924, 8.154, 29.706], [1.922, 9.514, 27.784], [3.845, 10.873, 23.938], [3.845, 1.36, 25.861], [5.766, 2.721, 25.862], [5.767, 4.078, 23.938], [3.845, 0.0, 27.784], [3.845, 1.36, 29.706], [5.766, 2.721, 29.705], [5.766, 4.08, 27.784], [3.845, 5.438, 23.938], [3.845, 6.794, 25.862], [5.765, 8.154, 25.862], [5.766, 9.513, 23.938], [3.845, 5.437, 27.784], [3.845, 6.794, 29.705], [5.765, 8.154, 29.706], [5.767, 9.514, 27.784]]}, "superlattice_after_relaxing": {"cell_A": [[7.689, 0.0, 0.0], [0.0, 10.874, 0.0], [0.0, 0.0, 30.668]], "symbols": ["Zn", "S", "Zn", "S", "Zn", "S", "Zn", "S", "Zn", "S", "Zn", "S", "Zn", "S", "Zn", "S", "Zn", "S", "Zn", "S", "Cd", "S", "Zn", "S", "Zn", "S", "Zn", "S", "Zn", "S", "Mg", "S", "Zn", "S", "Zn", "S", "Zn", "S", "Zn", "S", "Zn", "S", "Zn", "S", "Zn", "S", "Zn", "S", "Zn", "S", "Zn", "S", "Cd", "S", "Zn", "S", "Zn", "S", "Zn", "S", "Zn", "S", "Mg", "S", "Al", "P", "Ga", "P", "Ga", "P", "Ga", "P", "Ga", "P", "Ga", "P", "Ga", "P", "Ga", "P", "Ga", "P", "Ga", "P", "Ga", "P", "Ga", "P", "Ga", "P", "Ga", "P", "Ga", "P", "Ga", "P", "Al", "P", "Ga", "P", "Ga", "P", "Ga", "P", "Ga", "P", "Ga", "P", "Ga", "P", "Ga", "P", "Ga", "P", "Ga", "P", "Ga", "P", "Ga", "P", "Ga", "P", "Ga", "P", "Ga", "P", "Ga", "P"], "positions_A": [[0.003, -0.011, 0.925], [0.01, 1.3, 2.875], [1.909, 2.662, 2.818], [1.92, 4.057, 0.937], [0.016, -0.067, 4.762], [0.004, 1.278, 6.683], [1.904, 2.657, 6.682], [1.924, 3.974, 4.748], [0.002, 5.43, 0.877], [7.69, 6.67, 2.854], [1.906, 8.02, 2.847], [1.925, 9.465, 0.983], [0.013, 5.321, 4.757], [0.049, 6.63, 6.688], [1.906, 8.026, 6.7], [1.815, 9.33, 4.771], [3.846, -0.016, 0.87], [3.851, 1.394, 2.728], [5.796, 2.664, 2.836], [5.776, 4.053, 0.945], [3.834, -0.072, 4.746], [3.847, 1.376, 6.783], [5.791, 2.658, 6.686], [5.77, 3.993, 4.762], [3.848, 5.435, 0.912], [3.847, 6.708, 2.884], [5.786, 8.023, 2.81], [5.769, 9.468, 0.959], [3.835, 5.324, 4.767], [3.793, 6.657, 6.686], [5.781, 8.036, 6.679], [5.882, 9.378, 4.688], [0.01, -0.073, 8.602], [0.01, 1.293, 10.505], [1.909, 2.654, 10.477], [1.913, 4.001, 8.589], [0.015, -0.083, 12.392], [-0.001, 1.313, 14.309], [1.902, 2.75, 14.4], [1.921, 3.972, 12.394], [0.01, 5.327, 8.601], [7.691, 6.677, 10.493], [1.911, 8.031, 10.47], [1.925, 9.43, 8.585], [0.013, 5.316, 12.402], [0.062, 6.65, 14.336], [1.906, 8.117, 14.402], [1.814, 9.323, 12.398], [3.837, -0.072, 8.604], [3.847, 1.382, 10.411], [5.792, 2.659, 10.478], [5.78, 4.016, 8.585], [3.831, -0.079, 12.437], [3.843, 1.415, 14.455], [5.783, 2.753, 14.393], [5.769, 3.993, 12.397], [3.837, 5.327, 8.602], [3.848, 6.704, 10.5], [5.784, 8.035, 10.456], [5.766, 9.478, 8.622], [3.832, 5.316, 12.395], [3.776, 6.675, 14.311], [5.775, 8.054, 14.337], [5.878, 9.373, 12.337], [-0.005, 10.931, 16.261], [7.689, 1.445, 18.167], [1.915, 2.805, 18.216], [1.912, 4.109, 16.276], [-0.005, 0.083, 20.094], [-0.002, 1.446, 22.018], [1.919, 2.808, 22.033], [1.918, 4.176, 20.12], [0.007, 5.439, 16.348], [7.683, 6.902, 18.18], [1.919, 8.259, 18.171], [1.911, 9.572, 16.222], [7.682, 5.53, 20.102], [-0.004, 6.884, 22.026], [1.92, 8.24, 22.03], [1.919, 9.598, 20.108], [3.834, 10.902, 16.355], [3.835, 1.453, 18.212], [5.765, 2.803, 18.191], [5.771, 4.13, 16.256], [3.842, 0.081, 20.119], [3.841, 1.449, 22.03], [5.764, 2.807, 22.029], [5.762, 4.167, 20.109], [3.83, 5.434, 16.32], [3.842, 6.894, 18.164], [5.762, 8.27, 18.182], [5.765, 9.608, 16.265], [3.842, 5.53, 20.094], [3.842, 6.882, 22.021], [5.763, 8.24, 22.038], [5.762, 9.597, 20.122], [-0.001, 10.963, 23.944], [7.689, 1.448, 25.867], [1.922, 2.809, 25.877], [1.92, 4.166, 23.955], [0.002, 0.097, 27.794], [0.002, 1.401, 29.742], [1.923, 2.732, 29.654], [1.923, 4.171, 27.799], [-0.001, 5.523, 23.944], [7.689, 6.883, 25.862], [1.924, 8.239, 25.877], [1.921, 9.601, 23.954], [7.691, 5.534, 27.786], [0.002, 6.857, 29.72], [1.926, 8.18, 29.664], [1.924, 9.609, 27.799], [3.843, 10.96, 23.945], [3.844, 1.45, 25.857], [5.767, 2.809, 25.877], [5.766, 4.166, 23.953], [3.845, 0.096, 27.772], [3.846, 1.404, 29.706], [5.77, 2.732, 29.658], [5.769, 4.171, 27.801], [3.843, 5.523, 23.945], [3.845, 6.879, 25.868], [5.765, 8.239, 25.876], [5.766, 9.602, 23.957], [3.845, 5.532, 27.796], [3.847, 6.85, 29.736], [5.767, 8.18, 29.652], [5.767, 9.61, 27.794]]}, "run_times": ["r²SCAN+rVV10 relaxation of a strained layer in VASP, 2 runs (32 atoms): 719 to 2,045 s each on 16 vCPUs (AMD EPYC).", "r²SCAN and HSE06 levels of a strained layer in VASP, 2 runs (32 atoms): 1,264 to 1,587 s each on 16 vCPUs (AMD EPYC, Intel Xeon).", "r²SCAN levels of a strained layer, without and with spin–orbit coupling, in VASP, 2 runs (32 atoms): 591 to 960 s each on 16 vCPUs (AMD EPYC).", "r²SCAN relaxation of the superlattice in VASP (128 atoms): 3,797 s on 60 vCPUs (AMD EPYC)."]}